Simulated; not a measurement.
{"formula": "HfTiB3", "space_group": "Cmcm", "property": "plasma frequency and Fermi velocity", "method": {"name": "r²SCAN", "program": "The DFT code and BoltzTraP2 26.3.1", "known_error": "In our tests on 28 metals, its plasma frequencies missed the measured ones by 13% in the median and were mostly too high, most of all in the magnets Fe and FeSn, at 1.7 and 2.6 times the measured."}, "notes": ["BoltzTraP2 interpolated the bands from 872 irreducible k-points. The sums over the Fermi surface are at 300 K, without spin–orbit coupling. The plasma frequency is Drude's, unscreened. All electrons are taken to have one mean free path λ, which isn't calculated. Correlations that make electrons heavier are left out."], "caution": "The crystal's structure or ground state is in some doubt; see the notes after the results.", "values": {"plasma_frequency_eV": 4.11, "rms_fermi_velocity_1e5_m_per_s": 4.41, "resistivity_times_mean_free_path_1e-16_ohm_m2": 14.1, "lowest_plasma_frequency_eV": 3.24, "highest_plasma_frequency_eV": 4.96, "resistivity_times_mean_free_path_along_best_axis_1e-16_ohm_m2": 9.52, "resistivity_times_mean_free_path_along_worst_axis_1e-16_ohm_m2": 24.3}, "structure": {"cell": {"a": 3.337, "b": 19.897, "c": 3.098}, "sites": [["Hf", "4c", 0, 0.2003, 0.25], ["Ti", "4c", 0, 0.9346, 0.25], ["B", "4c", 0, 0.3459, 0.25], ["B", "4c", 0, 0.5217, 0.25], ["B", "4c", 0, 0.6096, 0.25]], "relaxed_in": "r²SCAN", "starting_structure": "a calculated one from the Alexandria database"}, "ground_state": {"method": "r²SCAN", "program": "dft", "energy_above_hull_meV_per_atom": 59, "magnetic_order": "none"}, "notes_on_the_results": {"notes": ["The plasma frequency is 4.96 eV along c, 3.94 along a and 3.24 along b, with a root mean square of 4.11. On their own k-mesh, these sums have 0.34 states per eV and atom at the Fermi level.", "The resistivity times λ is 9.52 × 10⁻¹⁶ Ω m² along c, 14.9 along a and 24.3 along b, with a harmonic mean of 14.1.", "The remaining notes are on the crystal's structure and ground state.", "Another structure of this formula, one built by analogy with a form of HfNbB₃, in space group Cmcm too but with its atoms arranged differently, lies 51 meV per atom below the crystal."]}, "run_times": {"this_property": ["r²SCAN single point with band energies, 5 runs (10 atoms, 440 k-points): from 7 s (bands at 371 k-points) to 18 s (bands at 320 k-points) on 16 vCPUs, summing to 58 s.", "BoltzTraP2, band interpolation and Boltzmann transport, 3 runs (10 atoms, 4 bands): from 4 s (144 irreducible k-points) to 6 s (872 irreducible k-points) on 4 vCPUs (Intel Xeon), summing to 14 s.", "Together these used 16 vCPU-minutes."]}}